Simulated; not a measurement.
{"formula": "Ca2Hf7O16", "space_group": "R-3", "property": "point defect", "of": {"defect": "Hf vacancy", "site": ["Hf", "18f", 0.0016, 0.3725, 0.8859]}, "method": {"name": "HSE06 supercell at one k-point, with the atoms held where r²SCAN left them after a search in PBEsol, and corrected for its size", "program": "VASP 6.6.1, with our DFT code for the band gap and the permittivities, and pydefect 0.10.1 for the correction", "known_error": "This sort of defect wasn't checked systematically, but donors' levels deeper than 0.1 eV were 0.3 eV from measured ones on average, and anion vacancies' 0.5 eV; it binds localised holes less deeply than our study in r²SCAN, by up to 2 eV in the widest gaps."}, "notes": ["At a charge of −2 or above, the vacancy's holes can bond the anions around it in many ways. So further starting structures brought those anions together, or moved one towards the empty site. The most promising new structures, if any, were also relaxed in r²SCAN, and count where it finds them clearly lower. A still lower one isn't ruled out.", "Each charge's spin was chosen at a k-point that splits degenerate levels, and in PBEsol unless another came close there, so a higher one may be the true one. Only the nearest neighbours are listed, so longer bonds may be left out.", "The remaining notes are on the crystal's structure and ground state.", "The gap in r²SCAN is typically 20 to 30% too narrow, by our tests."], "caution": "Some of these results are doubtful; see the notes after them.", "structure": {"cell": {"a": 6.327, "c": 26.355}, "sites": [["Ca", "6c", 0, 0, 0.3333], ["Hf", "3a", 0, 0, 0], ["Hf", "18f", 0.0016, 0.3725, 0.8859], ["O", "6c", 0, 0, 0.238], ["O", "6c", 0, 0, 0.4263], ["O", "18f", 0.0076, 0.2882, 0.9596], ["O", "18f", 0.0135, 0.2876, 0.1361]], "relaxed_in": "r²SCAN", "starting_structure": "a calculated one from the Materials Project"}, "values": {"host_band_gap_eV": 5.98, "stable_charges": null, "transition_levels": [{"charges": "+4/+1", "above_valence_band_eV": null, "below_conduction_band_eV": null}, {"charges": "+1/0", "above_valence_band_eV": 1.12, "below_conduction_band_eV": 4.86}, {"charges": "0/-1", "above_valence_band_eV": 1.6, "below_conduction_band_eV": 4.37}, {"charges": "-1/-3", "above_valence_band_eV": null, "below_conduction_band_eV": null}, {"charges": "-3/-4", "above_valence_band_eV": null, "below_conduction_band_eV": null}]}, "ground_state": {"method": "r²SCAN", "program": "our DFT code", "energy_above_hull_meV_per_atom": 3, "magnetic_order": "none"}, "notes_on_the_results": {"notes": ["Charges from +4 to −4 were calculated, in a supercell of 75 atoms whose images lie 9.5 Å apart. There, at one mean-value k-point, away from Γ, VASP relaxed 92 defect structures with PBEsol, and then, with r²SCAN, the best at each charge that the defect held. A relaxation stops, often at its first step in the second functional, once it is predicted to gain under 4 meV more in the first or 8 meV in the second, and that gain is counted. One that runs out of steps may have up to 50 meV left. The size correction (after Kumagai and Oba) uses a static permittivity of 18.3 to 18.9 by axis. Of two sites it is on the one that is lowest at a charge of −4, by 1.73 eV in PBEsol. Its other charges were started only there, and on another site its levels may differ.", "VASP then ran HSE06 on eight of the defect's structures and on the perfect cell, with the atoms held. Those are the states that were stable in r²SCAN or might become so. The valence-band top is the perfect cell's highest level, moved by r²SCAN's step from its k-point to the true top, and the gap of 6.0 eV is HSE06's by our DFT code. These values leave out spin–orbit coupling, which hardly changes the ground state's gap.", "At a charge of −2 its lowest structure was run only without spin, between two states that have spin. So a lower state there may have been missed, and the level that skips it isn't settled.", "A hybrid can put a charge's structures and spins in another order than r²SCAN does, and tends to favour bonds between anions. So any other one that r²SCAN had relaxed was to be repeated too, if by r²SCAN's differences of energy it would come within 0.2 eV of being stable in HSE06, within 0.5 eV at a charge that HSE06 hadn't yet run, or within 0.8 eV where it has more such bonds than r²SCAN's choice. That added three runs, at a charge of +2 and 0, but none of them changes the stable states. Three further states at a charge of +3 and +2 were left out, since r²SCAN holds their carriers only loosely. One of them is probably stable all the same.", "As the Fermi level rises through the gap, the defect's charge seems to go from +4 to +1, then 0, then −1, then −3, then −4. (+4/+1) isn't settled: at a charge of +3, its electron might trap itself in so polar a crystal, and no distortion that would trap it was calculated. The charge of +1 may not be stable at all, since the state at a charge of +2 may lie lower. (+1/0) lies 1.12 eV above the valence-band top and 4.86 eV below the conduction-band bottom. (0/−1) lies 1.60 eV above the valence-band top and 4.37 eV below the conduction-band bottom. (−1/−3) isn't settled, and came out 2.02 eV above the valence-band top and 3.96 eV below the conduction-band bottom. It takes more than one electron at once, but a charge between may be stable, so a negative U isn't shown.", "At a charge of −4, its 7 nearest O (at first 2.02 to 2.27 Å away) move by 0.1 to 0.4 Å outwards. At a charge of −3, with one unpaired electron and 80% of the atoms' spin on one O, its 7 nearest O (at first 2.02 to 2.27 Å away) move by up to 0.4 Å outwards. At a charge of −1, with one unpaired electron and 67% of the atoms' spin on one O, one O atom nearby moves 1.4 Å, and then has 1 O at 1.37 Å. At a charge of 0, with two unpaired electrons and 84% of the atoms' spin on two O, one O atom nearby moves 1.3 Å, and then has 1 O at 1.26 Å. At a charge of +1, with one unpaired electron and 86% of the atoms' spin on two O, one O atom nearby moves 1.7 Å, into the empty site, and then has 2 O at 1.31 to 1.45 Å.", "At a charge of 0, HSE06 leaves a force of 1.9 eV/Å, net of any in the perfect cell, on an atom, so that state might gain up to some tenths of an eV by relaxing.", "These further numbers aren't settled. By HSE06's own states, at +4, +1, 0, −1, −2, −3 and −4, (+4/+1) lies 0.20 eV above the valence-band top.", "The study in r²SCAN has these doubts, which the hybrid hasn't tested. With the Fermi level at the conduction-band bottom, Ca on Hf's site and a distant vacancy of Ca together cost 1.5 eV less, so there this vacancy may turn into such a pair.", "HSE06 often makes so wide a gap too narrow, by a few tenths of an eV or, in the widest, by over 2 eV, so levels may lie further from one edge or both than is given, and one just inside the true gap may be missed.", "Separate calculations, on this crystal or similar ones, suggest that, at a charge of +3, +2, −2 or −4, the vacancy may have a lower structure than this search found, in which an atom of another element has left its own site for the empty one. So the values that this is estimated to change most aren't given, and others may be off by some tenths of an eV. The other values and notes are for the structures that were found, which may persist behind a barrier that wasn't calculated."]}, "run_times": {"this_property": ["Our DFT code, r²SCAN single point (25 atoms, 32 k-points): 12 s on 4 vCPUs (Intel Xeon 6975P-C).", "Our DFT code, HSE06 single point with band energies (25 atoms, 25 k-points, bands at 2 k-points): 86 s on 16 vCPUs (AMD EPYC).", "Our DFT code, r²SCAN single point with band energies (25 atoms, 81 k-points, bands at 4 k-points): 24 s on 4 vCPUs (Intel Xeon 6975P-C).", "Our DFT code, r²SCAN DFPT Γ-point phonons, permittivity and Born charges with their ground state (25 atoms, 32 k-points, further k-points of its own for the field's response): 3.0 min on 4 vCPUs (AMD EPYC 9R45).", "pydefect, finite-size charge corrections, 98 runs: 2 to 5 s each on 4 vCPUs, summing to 4.0 min.", "Its runs, timed or not, include those on the perfect crystal, and the semilocal search for the defect's structures."]}}